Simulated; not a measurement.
{"formula": "Ni3S8", "space_group": "R-3", "property": "electric field gradients and quadrupole couplings", "method": {"name": "r²SCAN", "program": "our DFT code", "known_error": "In our tests on 74 crystals, none a known magnet or with a U, 83 quadrupole couplings lay typically 10% from the measured ones, but small ones can be far off, and in four salts with nearly degenerate d orbitals Fe's Mössbauer splittings were mostly 1.6 to 3 times too large."}, "notes": ["The gradients are for atoms at rest. Vzz is the tensor's principal value of largest size. A coupling is the size of eQVzz/h, for the isotope's tabulated quadrupole moment Q (Stone, IAEA, INDC(NDS)-0833, 2021). A site's number counts its element's sites in the structure's order.", "The gradient at Ni is less sure than the known error says. In our repeats of gradients over 0.3 × 10²¹ V/m² that passed our other checks, our DFT code's and VASP's sizes differed by over a quarter at 17 of 48 sites of Ni and 12 of 44 of Ir, against 4% of all others.", "The remaining notes are on the crystal's structure and ground state.", "Without a U, r²SCAN can turn an insulating sulfide or selenide with moments into a metal, as r²SCAN did GaV₄S₈ in our tests, though most such metals had no gap in HSE06 either.", "r²SCAN can give a metal moments that are too large, or that the real one lacks, and can choose the wrong order."], "caution": "Some of these results are doubtful; see the notes after them.", "values": {"sites": {"Ni": {"Vzz_1e21_V_per_m2": 1.76, "asymmetry": 0.68, "isotope": "61Ni", "quadrupole_coupling_size_MHz": 6.89, "highest_NQR_line_MHz": 3.7}, "S1": {"Vzz_1e21_V_per_m2": 18.2, "asymmetry": 0.08, "Vzz_axis": "along c (towards a neighbouring S)", "isotope": "33S", "quadrupole_coupling_size_MHz": 30.5, "highest_NQR_line_MHz": 15.3}, "S2": {"Vzz_1e21_V_per_m2": 17.9, "asymmetry": 0.58, "Vzz_axis": "towards a neighbouring S", "isotope": "33S", "quadrupole_coupling_size_MHz": 30.0, "highest_NQR_line_MHz": 15.8}}}, "structure": {"cell": {"a": 8.011, "c": 9.628}, "sites": [["Ni", "9d", 0.5, 0, 0.5], ["S", "6c", 0, 0, 0.1074], ["S", "18f", 0.0283, 0.267, 0.3678]], "relaxed_in": "r²SCAN", "starting_structure": "a calculated one from the Alexandria database"}, "ground_state": {"method": "r²SCAN", "program": "our DFT code", "energy_above_hull_meV_per_atom": 55, "magnetic_order": "ferrimagnetic", "kind_of_order_is_decided_in_this_method": false}, "notes_on_the_results": {"notes": ["By Löwdin's projections, S1's p orbital along the axis of Vzz holds 1.11 electrons, and the two across it 1.64 each on average; S2's p orbital along the axis of Vzz holds 1.10 electrons, and the two across it 1.63 each on average. These counts move charge from anions to cations, so they compare only between sites with like neighbours, and to about 0.03 electron. In our tests such counts followed large changes of a gradient, but not always those of about 10%.", "At Ni, a coarser mesh of k-points may change the gradient by up to a quarter, or by 0.04 × 10²¹ V/m² where it is small.", "The gradients are those of the magnetic state, whose order, uneven filling of the orbitals or slight distortion can give a site a gradient or an asymmetry that the structure's symmetry forbids. Where it makes a site's atoms differ, the largest is given. Vzz runs from −1.46 to +1.76 at Ni. An NQR line leaves out the hyperfine field of that order, which would split it.", "The remaining notes are on the crystal's structure and ground state.", "The magnetic order is undecided, since most of the net moment is that of Ni spins, alone or in chains or layers, on which the other spins' couplings largely cancel, and no order was obtained that differs only in that these alternate.", "In its magnetic order, a distortion strains the crystal by up to 0.3% and shifts atoms by up to 0.01 Å, which is averaged out in the structure that is given."]}, "run_times": {"this_property": ["Our DFT code, r²SCAN single point with electric field gradients, 2 runs (11 atoms, spin-polarised): 65 s (490 k-points) and 1.9 min (1,024 k-points) on 16 vCPUs (AMD EPYC).", "Our DFT code, r²SCAN single point (11 atoms, 490 k-points, spin-polarised): 75 s on 16 vCPUs (AMD EPYC).", "Together these used 67 vCPU-minutes."]}}